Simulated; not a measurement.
{"formula": "Ga2Se2S", "space_group": "Cc", "property": "Bader charges", "method": {"name": "r²SCAN, with Bader's analysis of the density", "program": "our DFT code", "known_error": "In our tests on over 100 crystals, our DFT code's and VASP's mean charges of an element differed by 0.01 e in the median, and by about 0.3 e at most, in perchlorates, where our DFT code's match a calculation with all the electrons."}, "notes": ["A Bader charge is not an oxidation state: in a salt it's usually smaller, and in an alloy it also counts how the atoms share the space.", "Our own script averages the atoms' charges, and gives any maximum of the density on a bond between two like atoms of a non-metal or metalloid to those atoms.", "The remaining notes are on the crystal's structure and ground state.", "The gap in r²SCAN is typically 20 to 30% too narrow, by our tests."], "structure": {"cell": {"a": 11.625, "b": 6.636, "c": 7.375, "beta": 120.89}, "sites": [["Ga", "4a", 0, 0.0615, 0], ["Ga", "4a", 0.1574, 0.3972, 0.4925], ["Se", "4a", 0.0217, 0.4161, 0.1071], ["Se", "4a", 0.3595, 0.3997, 0.1147], ["S", "4a", 0.1965, 0.0894, 0.6265]], "relaxed_in": "r²SCAN", "starting_structure": "a calculated one from the Open Quantum Materials Database"}, "values": {"mean_charges_e": {"Ga": 1.15, "Se": -0.72, "S": -0.86}, "mean_basin_volumes_Å3": {"Ga": 14.0, "Se": 31.5, "S": 31.0}}, "ground_state": {"method": "r²SCAN", "program": "our DFT code", "energy_above_hull_meV_per_atom": 4, "magnetic_order": "none"}, "run_times": {"this_property": ["Our DFT code, r²SCAN single point with Bader charges (10 atoms, 180 k-points): 29 s on 4 vCPUs (AMD EPYC)."]}}